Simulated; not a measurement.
{"formula": "Au3Ga", "space_group": "I4/mcm", "property": "relaxed structure and formation energy", "method": {"name": "r²SCAN", "program": "dft", "known_error": "On alloys and other crystals with few anions or none in our tests, it missed measured formation enthalpies by 0.05 eV per atom and volumes by 1.5% on average. Its competing phases and elements may have used any of our builds. Put on one zero, their energies agreed within 0.13 meV per atom in nine of ten, but about one magnetic run in fifty ended in another state."}, "notes": ["A learned potential took the relaxation's first steps, and DFT finished it. No distortion of lower symmetry was looked for, except any that an order of spins or orbitals brings, so the crystal may be unstable against one.", "The values with spin–orbit coupling rest on a further run, with no atom moved. All the others leave it out.", "The hull is built from a list of measured and predicted phases of these elements, in the same method. Most of those were relaxed by a learned potential and then loosely by DFT, which in a few left the potential's cell as it was.", "In our tests the cohesive energies of 22 transition metals missed by 0.4 eV per atom on average, and a compound carries its elements' errors in proportion.", "The states at the Fermi level are averaged over about 0.1 eV.", "A label such as Au1 counts that element's sites, in the structure's order.", "The formation energy is relative to fcc Au and α-Ga."], "values": {"formation_energy_eV_per_atom": -0.058, "energy_above_hull_meV_per_atom": 59, "cohesive_energy_eV_per_atom": 3.33, "band_gap_eV": 0.0, "states_at_fermi_level_per_eV_per_atom": 0.29, "unenhanced_sommerfeld_coefficient_mJ_per_K2_per_mol_of_atoms": 0.69, "density_g_per_cm3": 15.89, "volume_Å3_per_atom": 17.25, "magnetic_order": "none", "formation_energy_with_spin_orbit_eV_per_atom": -0.061, "band_gap_with_spin_orbit_eV": 0.0, "states_at_fermi_level_with_spin_orbit_per_eV_per_atom": 0.3, "dimensions_of_bonding": 3, "is_polar": false, "nearest_neighbours_Å": {"Au–Ga": 2.65}, "neighbours": {"Au1": "4 Ga at 2.78 Å and 8 Au at 3.02 Å [distorted cuboctahedron]", "Au2": "2 Ga at 2.65 Å and 9 Au (1 at 2.86, 4 at 2.88 and 4 at 3.02 Å)", "Ga": "8 Au (4 at 2.65 and 4 at 2.78 Å)"}, "shortest_distances_of_other_pairs_Å": {"Ga–Ga": 3.93}, "lowest_mixture_of_other_formulas": [{"formula": "Au3Ga2", "space_group": "Pnma", "share_of_atoms": 0.625, "formation_energy_eV_per_atom": -0.187, "structure_is_from": "Alexandria"}, {"formula": "Au", "share_of_atoms": 0.375}], "energy_above_that_mixture_meV_per_atom": 59}, "structure": {"cell": {"a": 5.555, "c": 8.946}, "sites": [["Au", "4a", 0, 0, 0.25], ["Au", "8h", 0.1818, 0.6818, 0], ["Ga", "4b", 0, 0.5, 0.25]], "relaxed_in": "r²SCAN", "before_relaxation": {"source": "a calculated one from the Alexandria database", "space_group": "I4/mcm", "cell": {"a": 5.568, "c": 9.241}, "sites": [["Au", "4a", 0, 0, 0.25], ["Au", "8h", 0.1823, 0.6823, 0], ["Ga", "4b", 0, 0.5, 0.25]]}}, "notes_on_the_results": {"notes": ["Another structure of this formula, one from Alexandria in space group Cmcm, lies 37 meV per atom below the crystal. That structure has a formation energy of −0.094 eV per atom and 17.3 Å³ per atom, and is listed with 8 atoms in its primitive cell. On its own mesh of k-points, that structure's gap is zero in r²SCAN.", "No lower state came from starting with parallel spins.", "Its electrons could fill whole bands, but these overlap the next by at least 1.41 eV."]}, "run_times": {"relaxation_and_ground_state": ["The learned potential PET-MAD, first guess at the structure, which DFT may not use (8 atoms): 13 s on 4 vCPUs (AMD EPYC).", "r²SCAN single point, 5 runs (8 atoms): from 9 s (245 k-points, light settings) to 18 s (9×9×9 k-mesh) on 4 vCPUs (Intel Xeon), summing to 66 s.", "r²SCAN relaxation (8 atoms, 7×7×7 k-mesh, 7 steps): 35 s on 4 vCPUs (Intel Xeon).", "r²SCAN relaxation (8 atoms, 9×9×9 k-mesh, 5 steps): 5 s on 16 vCPUs (AMD EPYC).", "r²SCAN single point with band energies (8 atoms, 7×7×7 k-mesh, bands at 153 k-points): 31 s on 4 vCPUs (Intel Xeon).", "r²SCAN single point with density of states (8 atoms, 128 k-points, 1,024-point k-mesh for the density of states): 28 s on 4 vCPUs (Intel Xeon).", "r²SCAN+SOC single point with density of states (8 atoms, 128 k-points, 1,024-point k-mesh for the density of states): 20 s on 16 vCPUs (Intel Xeon).", "Together these used 18 vCPU-minutes."]}}